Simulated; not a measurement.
{"formula": "CaFe2In9", "space_group": "P6/mmm", "property": "magnetic ground state among collinear orders", "method": {"name": "r²SCAN", "program": "dft", "known_error": "On metals of V to Ni other than oxides and halides in our tests, it told rightly whether a magnet has a net moment or is an antiferromagnet in 82 of 96, made strong magnets' net moments 14% too large on average, and gave moments to 13 of 22 that have no magnetic order. Its competing phases and elements may have used any of our builds. Put on one zero, their energies agreed within 0.13 meV per atom in nine of ten, but about one magnetic run in fifty ended in another state."}, "notes": ["The moments are spins alone, and a site's is that within a sphere whose radius is about 0.4 of its atom's shortest bond.", "A label such as In1 counts that element's sites, in the structure's order.", "r²SCAN puts the magnetic metals Cr, Fe and Co too low in energy beside many of their compounds, so one that has been made can seem unstable, most of all where that element is among its competing phases.", "Plain r²SCAN's moments in the antiferromagnetic metals that we tested were about right where the measured ones are large, but 1 to 2 μB too high where those are about 2 μB or less. Plain r²SCAN also gives moments, small or large, to many metals that have no magnetic order."], "caution": "Some of these results are doubtful; see the notes after them.", "structure": {"cell": {"a": 8.926, "c": 4.095}, "sites": [["Ca", "1a", 0, 0, 0], ["Fe", "2c", "1/3", "2/3", 0], ["In", "3f", 0.5, 0, 0], ["In", "6m", 0.2024, 0.4048, 0.5]], "relaxed_in": "r²SCAN", "starting_structure": "a calculated one from the Alexandria database"}, "values": {"magnetic_order": "antiferromagnetic", "kind_of_order_is_decided_in_this_method": true, "net_moment_μB_per_formula_unit": 0.0, "site_moments_μB": {"Fe": [2.33, -2.33], "In1": [0.04, -0.04, 0.0]}, "list_of_orders": [{"order": "the ground state's order (spins opposed in none of the Fe–Fe pairs at 4.09 Å and 2/3 at 5.15 Å)", "energy_meV_per_magnetic_atom": -98}, {"order": "spins opposed in none of the Fe–Fe pairs at 4.09 Å and 1/3 at 5.15 Å", "energy_meV_per_magnetic_atom": -66}, {"order": "spins opposed in none of the Fe–Fe pairs at 4.09 Å and all at 5.15 Å", "energy_meV_per_magnetic_atom": -54}, {"order": "spins opposed in all of the Fe–Fe pairs at 4.09 Å and none at 5.15 Å", "energy_meV_per_magnetic_atom": -45}, {"order": "parallel spins", "energy_meV_per_magnetic_atom": 0}]}, "ground_state": {"method": "r²SCAN", "program": "dft", "energy_above_hull_meV_per_atom": 118}, "notes_on_the_results": {"notes": ["By their coarse meshes of k-points, the list's energies can be several meV off.", "Spins are parallel out to 4.09 Å, and opposed in 2/3 of the Fe–Fe pairs at 5.15 Å and in 2/3 at 6.58 Å. The spins form alternating (110) layers, 4.5 Å apart.", "This is the lowest state found from 14 collinear starts. The list's distances and energies, per Fe, are from rougher runs with fewer k-points, on the structure relaxed from parallel spins. With the two compared states relaxed and with the full k-points, this state lies 101 meV per Fe below parallel spins. The list leaves out further states, from −10.4 up.", "In its magnetic order, a distortion strains the crystal by up to 0.4% and shifts atoms by up to 0.03 Å, which is averaged out in the structure that is given."]}}